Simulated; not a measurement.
{"formula": "Nb6AlSn", "space_group": "Pm-3", "property": "a calculation that gave no result", "of": {"calculation": "magnetocrystalline anisotropy", "settings": {"functional": "r2SCAN", "self-consistent": false}}, "method": {"name": "magnetocrystalline anisotropy, for the crystal as relaxed in r²SCAN", "program": "dft"}, "caution": "The crystal's structure or ground state is in some doubt; see the notes after the results.", "structure": {"cell": {"a": 5.245}, "sites": [["Nb", "6f", 0.2411, 0, 0.5], ["Al", "1a", 0, 0, 0], ["Sn", "1b", 0.5, 0.5, 0.5]], "relaxed_in": "r²SCAN", "starting_structure": "a calculated one from the Materials Project"}, "ground_state": {"method": "r²SCAN", "program": "dft", "energy_above_hull_meV_per_atom": 23, "magnetic_order": "ferromagnetic", "kind_of_order_is_decided_in_this_method": false}, "notes_on_the_results": {"notes": ["No orbital moments are given, since the spins' response to spin–orbit coupling could not be solved. By its cubic symmetry the crystal has no anisotropy of second order.", "The remaining notes are on the crystal's structure and ground state.", "The magnetic order is undecided, since the lowest states are too close to rank with confidence. DFT often gives a metal weak moments that the real one lacks, so this one's may not be real."]}, "run_times": {"this_calculation": ["r²SCAN single point with force-theorem magnetic anisotropy, stopped by an error (8 atoms, 250 k-points, spin-polarised): 16 s on 16 vCPUs (AMD EPYC)."]}}